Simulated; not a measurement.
{"formula": "CsBaCrCl6", "space_group": "P312", "property": "band gap", "method": {"name": "HSE06, without phonons or spin–orbit coupling", "program": "dft", "known_error": "In our tests on 44 magnetic insulators of 3d metals, HSE06 missed the measured gap, mostly an edge of absorption, by 0.7 eV on average, and was usually too wide."}, "notes": ["The least direct gap is taken within one spin.", "HSE06's band edges were sought on its k-mesh, at points where the ground state's bands lie at or near their edges, and where its own levels pointed to a narrower gap. So a place that symmetry doesn't fix is usually taken from those bands, and is only rough.", "Excitations within a partly filled d shell can absorb light far below this gap.", "Coordinates of k are in the reciprocal axes of the conventional cell.", "The remaining notes are on the crystal's structure and ground state.", "r²SCAN+U+rVV10 can choose the wrong magnetic order, or give one to a crystal that really has none."], "caution": "The crystal's structure or ground state is in some doubt; see the notes after the results.", "structure": {"cell": {"a": 7.262, "c": 6.954}, "sites": [["Cs", "1a", 0, 0, 0], ["Ba", "1d", "1/3", "2/3", 0.5], ["Cr", "1f", "2/3", "1/3", 0.5], ["Cl", "6l", 0.4037, 0.0686, 0.701]], "relaxed_in": "r²SCAN+U+rVV10 (U = 1 eV on Cr)", "starting_structure": "a calculated one from the Alexandria database"}, "values": {"band_gap_eV": 4.31, "gap_type": "between opposite spins", "valence_top_at": "Γ", "conduction_bottom_at": "near k = (0.67, −0.33, 0.17)", "least_direct_gap_eV": 4.38, "least_direct_gap_at": "M", "sizes_of_the_largest_moments_within_atomic_spheres_μB": {"Cr": 2.78}}, "ground_state": {"method": "r²SCAN+U+rVV10", "program": "dft", "energy_above_hull_meV_per_atom": 126, "band_gap_eV": 3.08, "magnetic_order": "ferromagnetic", "kind_of_order_is_decided_in_this_method": false}, "notes_on_the_results": {"notes": ["The valence top is in the minority spin, and the conduction bottom in the other.", "The remaining notes are on the crystal's structure and ground state.", "The magnetic order is undecided, since the lowest states are too close to rank with confidence.", "The gap depends on the order: in r²SCAN+U+rVV10 and on the same k-points, another state, with opposed spins and no net moment, has a gap that is 0.09 eV wider."]}, "run_times": {"this_property": ["HSE06 single point with band energies (9 atoms, 3×3×3 k-mesh, bands at 8 k-points, spin-polarised): 61 s on 16 vCPUs (Intel Xeon)."]}}